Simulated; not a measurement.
{"formula": "LaMgZr2", "space_group": "P4mm", "property": "plasma frequency and Fermi velocity", "method": {"name": "r²SCAN", "program": "The DFT code and BoltzTraP2 26.3.1", "known_error": "In our tests on 28 metals, its plasma frequencies missed the measured ones by 13% in the median and were mostly too high, most of all in the magnets Fe and FeSn, at 1.7 and 2.6 times the measured."}, "notes": ["BoltzTraP2 interpolated the bands from 462 irreducible k-points. The sums over the Fermi surface are at 300 K, without spin–orbit coupling. The plasma frequency is Drude's, unscreened. All electrons are taken to have one mean free path λ, which isn't calculated. Correlations that make electrons heavier are left out."], "values": {"plasma_frequency_eV": 3.16, "rms_fermi_velocity_1e5_m_per_s": 2.91, "resistivity_times_mean_free_path_1e-16_ohm_m2": 16.2, "lowest_plasma_frequency_eV": 2.47, "highest_plasma_frequency_eV": 3.46, "resistivity_times_mean_free_path_along_best_axis_1e-16_ohm_m2": 13.4, "resistivity_times_mean_free_path_along_worst_axis_1e-16_ohm_m2": 28.1}, "structure": {"cell": {"a": 3.256, "c": 9.937}, "sites": [["La", "1a", 0, 0, 0], ["Mg", "1b", 0.5, 0.5, 0.2732], ["Zr", "1a", 0, 0, 0.5066], ["Zr", "1b", 0.5, 0.5, 0.7214]], "relaxed_in": "r²SCAN", "starting_structure": "a calculated one from the Alexandria database"}, "ground_state": {"method": "r²SCAN", "program": "dft", "energy_above_hull_meV_per_atom": 109, "magnetic_order": "none"}, "notes_on_the_results": {"notes": ["The plasma frequency is 3.46 eV in the ab plane and 2.47 along c, with a root mean square of 3.16. On their own k-mesh, these sums have 1.19 states per eV and atom at the Fermi level.", "The resistivity times λ is 13.4 × 10⁻¹⁶ Ω m² in the ab plane and 28.1 along c, with a harmonic mean of 16.2."]}, "run_times": {"this_property": ["r²SCAN single point with band energies, 5 runs (4 atoms, 432 k-points): from 11 s (bands at 84 k-points) to 24 s (bands at 320 k-points) on 4 vCPUs (AMD EPYC), summing to 91 s.", "BoltzTraP2, band interpolation and Boltzmann transport, 3 runs (4 atoms): from 4 s (4 bands, 84 irreducible k-points) to 5 s (5 bands, 462 irreducible k-points) on 4 vCPUs (Intel Xeon), summing to 14 s.", "Together these used 7.0 vCPU-minutes."]}}